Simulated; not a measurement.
{"formula": "Sr2VO4Cl", "space_group": "Pbcm", "property": "band gap", "method": {"name": "HSE06, without phonons or spin–orbit coupling, but for the values that name the coupling", "program": "dft"}, "notes": ["Coordinates of k are in the reciprocal axes of the conventional cell."], "structure": {"cell": {"a": 6.554, "b": 7.505, "c": 11.493}, "sites": [["Sr", "4c", 0.1242, 0.25, 0], ["Sr", "4d", 0.364, 0.5335, 0.25], ["V", "4c", 0.6272, 0.25, 0], ["O", "8e", 0.2168, 0.5738, 0.0293], ["O", "8e", 0.4716, 0.2259, 0.619], ["Cl", "4d", 0.0121, 0.8118, 0.25]], "relaxed_in": "r²SCAN", "starting_structure": "a calculated one from the Materials Project"}, "values": {"band_gap_eV": 5.3, "gap_type": "direct", "valence_top_at": "zone-boundary point k = (0.5, 0, 0)", "conduction_bottom_at": "zone-boundary point k = (0.5, 0, 0)", "least_direct_gap_eV": 5.3, "band_gap_with_spin_orbit_eV": 5.29}, "ground_state": {"method": "r²SCAN", "program": "dft", "energy_above_hull_meV_per_atom": 0, "band_gap_eV": 4.18, "magnetic_order": "none"}, "notes_on_the_results": {"notes": ["The gap with spin–orbit coupling is HSE06's, less the 0.01 eV that the coupling takes from the gap in r²SCAN on this structure."], "on_the_method": {"known_error": "In our tests on 35 oxides of early transition metals to which it gave over 4 eV, HSE06's gap was always wider than the measured one, mostly an edge of absorption, by 1.0 eV on average."}}, "run_times": {"this_property": ["HSE06 single point with band energies (32 atoms, 12 k-points, bands at 6 k-points): 43 s on 16 vCPUs (AMD EPYC).", "r²SCAN+SOC single point with band energies (32 atoms, 18 k-points, with a search for the band edges over many further k-points): 37 s on 16 vCPUs (AMD EPYC).", "Together these used 21 vCPU-minutes.", "Of these, the runs added for a study of the band edges with spin–orbit coupling (methods run: r²SCAN+SOC) used 9.9 vCPU-minutes.", "A calculation may also rest on runs that weren't added for it."]}}